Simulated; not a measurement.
{"formula": "La2RhCu3As4", "space_group": "P-4m2", "property": "relaxed structure and formation energy", "method": {"name": "r²SCAN", "program": "dft", "known_error": "On compounds other than oxides and halides in our tests, it missed measured formation enthalpies by 0.06 eV per atom and volumes by 1.6% on average. Its competing phases and elements may have used any of our builds. Put on one zero, their energies agreed within 0.13 meV per atom in nine of ten, but about one magnetic run in fifty ended in another state."}, "notes": ["A learned potential took the relaxation's first steps, and DFT finished it. No distortion of lower symmetry was looked for, except any that an order of spins or orbitals brings, so the crystal may be unstable against one.", "The hull is built from a list of measured and predicted phases of these elements, in the same method. Most of those were relaxed by a learned potential and then loosely by DFT, which in a few left the potential's cell as it was.", "In our tests the cohesive energies of 22 transition metals missed by 0.4 eV per atom on average, and a compound carries its elements' errors in proportion.", "The states at the Fermi level are averaged over about 0.1 eV.", "A label such as Cu1 counts that element's sites, in the structure's order.", "The formation energy is relative to double hcp La, fcc Rh, fcc Cu and black As (not its usual form).", "Our list of phases has no other structure of this formula, so none was compared."], "structure": {"cell": {"a": 4.367, "c": 9.673}, "sites": [["La", "2g", 0, 0.5, 0.2474], ["Rh", "1a", 0, 0, 0], ["Cu", "1b", 0.5, 0.5, 0], ["Cu", "2g", 0, 0.5, 0.6206], ["As", "1c", 0.5, 0.5, 0.5], ["As", "1d", 0, 0, 0.5], ["As", "2g", 0, 0.5, 0.8705]], "relaxed_in": "r²SCAN", "before_relaxation": {"source": "a calculated one from the Alexandria database", "space_group": "P-4m2", "cell": {"a": 4.361, "c": 9.857}, "sites": [["La", "2g", 0, 0.5, 0.2453], ["Rh", "1a", 0, 0, 0], ["Cu", "1b", 0.5, 0.5, 0], ["Cu", "2g", 0, 0.5, 0.6238], ["As", "1c", 0.5, 0.5, 0.5], ["As", "1d", 0, 0, 0.5], ["As", "2g", 0, 0.5, 0.8694]]}}, "values": {"formation_energy_eV_per_atom": -0.785, "energy_above_hull_meV_per_atom": 120, "cohesive_energy_eV_per_atom": 4.43, "band_gap_eV": 0.0, "states_at_fermi_level_per_eV_per_atom": 0.5, "unenhanced_sommerfeld_coefficient_mJ_per_K2_per_mol_of_atoms": 1.17, "density_g_per_cm3": 7.84, "volume_Å3_per_atom": 18.45, "magnetic_order": "none", "dimensions_of_bonding": 3, "is_polar": false, "nearest_neighbours_Å": {"Cu–As": 2.42, "Rh–As": 2.52, "La–Rh": 3.24}, "neighbours": {"La": "2 Rh at 3.24 Å, 6 Cu (2 at 3.24 and 4 at 3.34 Å) and 8 As (4 at 3.28 and 4 at 3.29 Å) [1 more As at 3.65 Å]", "Rh": "4 As at 2.52 Å, 4 Cu at 3.09 Å and 4 La at 3.24 Å [RhAs₄ tetrahedron, angles 104 to 120°]", "Cu1": "4 As at 2.52 Å, 4 Rh at 3.09 Å and 4 La at 3.24 Å [CuAs₄ tetrahedron, angles 104 to 120°]", "Cu2": "5 As (1 at 2.42 and 4 at 2.48 Å) and 4 La at 3.34 Å [distorted CuAs₅ square pyramid]", "As1 and As2": "4 Cu at 2.48 Å and 4 La at 3.28 Å", "As3": "3 Cu (1 at 2.42 and 2 at 2.52 Å), 2 Rh at 2.52 Å and 4 La at 3.29 Å"}, "shortest_distances_of_other_pairs_Å": {"Cu–Cu": 3.87}, "lowest_mixture_of_other_formulas": [{"formula": "LaAs", "space_group": "Fm-3m", "share_of_atoms": 0.4, "formation_energy_eV_per_atom": -1.838, "structure_is_from": "the Materials Project"}, {"formula": "RhAs2", "space_group": "P2_1/c", "share_of_atoms": 0.3, "formation_energy_eV_per_atom": -0.568, "structure_is_from": "the Materials Project"}, {"formula": "Cu", "share_of_atoms": 0.3}], "energy_above_that_mixture_meV_per_atom": 120}, "notes_on_the_results": {"notes": ["Through its 8 As, La shares faces with 4 La and 5 Cu, edges with 4 La, 2 Rh and 2 Cu, and corners with 4 La, 4 Rh and 8 Cu. Through its 4 As, Rh shares edges with 4 La and 4 Cu, and corners with 8 La, 4 Rh (Rh–As–Rh 120°) and 4 Cu. Through its 4 As, Cu1 shares edges with 4 La and 4 Rh, and corners with 8 La and 8 Cu (Cu–As–Cu 120°). Through its 5 As, Cu2 shares faces with 5 La, edges with 4 Cu, and corners with 4 La, 2 Rh and 6 Cu (Cu–As–Cu 120 to 124°).", "No lower state came from starting with parallel or opposed spins."]}, "run_times": {"relaxation_and_ground_state": ["The learned potential PET-MAD, first guess at the structure, which DFT may not use (10 atoms): 11 s on 4 vCPUs (AMD EPYC).", "r²SCAN single point, 9 runs (10 atoms): from 13 s (192 k-points, light settings) to 66 s (192 k-points, spin-polarised, light settings) on 4 vCPUs, summing to 4.1 min.", "r²SCAN single point, 3 runs (20 atoms, spin-polarised, light settings): from 16 s (100 k-points) to 26 s (128 k-points) on 16 vCPUs (AMD EPYC), summing to 62 s.", "r²SCAN relaxation (10 atoms, 196 k-points, 5 steps): 95 s on 4 vCPUs (Intel Xeon).", "r²SCAN relaxation (10 atoms, 486 k-points, 4 steps): 13 s on 16 vCPUs (AMD EPYC).", "r²SCAN single point with band energies (10 atoms, 256 k-points, bands at 126 k-points): 15 s on 16 vCPUs (AMD EPYC).", "Together these used 47 vCPU-minutes."]}}